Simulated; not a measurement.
{"property": "core-level binding energies and their shifts (XPS)", "surface": "bare NiAl(110)", "species": "BH3 (borane), adsorbed whole. Its B is bonded to 1 Al and 2 Ni of the surface; 1 of its H is bonded to 1 Ni of the surface.", "structure_from": "r²SCAN+rVV10 in our DFT code relaxed it, after a search with a learned potential. It's the lowest structure found in which the adsorbate stays whole, and its reactions, which may lead lower, weren't searched for. In that functional it lies at -1.86 eV from the clean slab and the free adsorbate.", "series": ["Core levels after adsorption of compounds of B on bare NiAl(110), changing the ligands", "Core levels after adsorption of the compounds MH3 on bare NiAl(110), changing the central atom M", "Core levels after adsorption of BH3 on bare silicides and aluminides, changing the compound"], "slab": "The slab was cut from the bulk crystal, with 4 atomic layers. The lowest 2 are held at the bulk's places. Here its cell has 32 Ni, 32 Al, B and 3 H in all, on 0.92 nm², which makes 1.08 of the added species per nm².", "definition": "A binding energy is the energy that takes one electron out of that atom's core shell, with the other electrons relaxed and the nuclei held, as in the main line of an X-ray photoelectron spectrum (XPS). It counts from the Fermi level. For a shift from a gas, the clean face's work function is added. A shift is this line less the other, so that a positive one is a higher binding energy. Its initial-state part is the change in the depth of the shell's Kohn–Sham level without a hole, and its final-state part is the rest, which is negative where the hole is better screened. Satellites, multiplets and vibrations are left out.", "method": "Plane-wave PAW DFT in VASP 6.6.1, in r²SCAN, RPBE and PBEsol, all on that one structure, with a cutoff of 450 eV, real-space projectors, Gaussian smearing of 0.15 eV, a Γ-centred 3×3 mesh, and the Coulomb kernel cut off across the vacuum. The PAW files are Ni, Al_GW, B and H. Each energy is the difference of two self-consistent total energies, with and without the hole (ΔSCF). The hole is spherical and has no spin, and the rest of the core is frozen. The runs have no spin. The electron goes to the Fermi level. Our own classical correction, for a charge and its mirror image with the calculated dipole, takes out the repulsion of the hole's periodic images. Charges are Bader's, from critic2, and count the hole's own. They're only a rough guide to a shift, since a hole makes its atom's basin swell, and the border between two atoms of one element moves easily. So a species' gain of Bader electrons overstates what the hole draws from the slab, most of all where its atom is bonded to the surface. A bond here is a distance within about 0.4 Å of the sum of two covalent radii.", "scale": "The calculation gives only differences, so each functional is made to match one measured line of each element, which no shift depends on: B 1s at 199.98 eV in BCl3 gas (as given by Beach, 1985); Ni 2p3/2 at 852.8 eV from the Fermi level in NiAl (as given by Hsu et al., 1988); Al 2p3/2 at 72.7 eV from the Fermi level in aluminium (as given by Preobrajenski et al., 2021).", "known_errors": "Our lab check was on faces of metals, clean and with atoms or small molecules. r²SCAN missed 19 measured shifts of the substrate's own top atoms by 0.07 eV on average, or 20% of their mean size (RPBE by 0.06 eV and PBEsol by 0.06 eV), and by 0.1 at most, and had the right sign in 15 of the 15 of 0.2 eV or more. It missed 34 binding energies by 0.20 eV on average, or 0.05% (RPBE by 0.26 eV and PBEsol by 0.27 eV), and by 0.7 at most. In a change of those from one species or surface to another it missed by 0.29 eV, or 23% of the changes' mean size. That met our own marks. It had no case like this one, with such a species on this sort of substrate, so these values' errors may be larger. The scale of Al is set in a metallic crystal, and carries over to other materials less well. On such scales r²SCAN's binding energies of gases were off from measurements by -0.1 to +0.1 eV for Sn, -1.2 to -0.3 eV for Ti, -1.1 to -0.3 eV for Cr, +0.3 to +0.4 eV for Fe and +0.2 to +0.9 eV for Co (at most 0.3%), and no other element was tested. A distance between such a line and another element's has that error too, and shifts between like compounds should be surer. On the molecules by which we chose the PAW files, r²SCAN's shifts differed on average from those of all-electron PySCF, whose whole core relaxes, by 0.10 eV for B (3%; 5 molecules; 0.12 eV in the final-state part alone), 0.08 eV for Ni (8%; 3 molecules; 0.23 eV in the final-state part alone) and 0.15 eV for Al (6%; 6 molecules; 0.09 eV in the final-state part alone). In tests on Al, Cu or Ru, a line moved by 0.02 eV on average and 0.07 at most with the holes twice as far apart, at the same coverage (6 holes, in PBEsol); by 0.01 eV on average and 0.02 at most with a finer k-mesh (6 holes, in PBEsol); by 0.04 eV on average and 0.14 at most with a cutoff of 600 eV and exact projectors (6 holes, in r²SCAN). At the top of a tall species the holes' distance moved one by 0.11 eV. No thicker slab of a metal was tested. No shift of a surface species from a free molecule was checked against measurements, and such a one also has the error of the face's vacuum level. The lines are for this coverage, and include the field of the species in the other cells. In three PBEsol tests outside metals, a quarter of the coverage moved a line by 0.14 to 0.37 eV, or 14 to 27% of the species' change to the vacuum level. A line also depends on its structure: bonds 0.02 Å shorter moved one molecule's Hf 4f by 0.22 eV.", "substrate": {"about": "Its own lines are of a hole in a supercell of 128 atoms of the bulk crystal, at the slab's calculated lattice. The scales' crystals have lattices of their own, so even a pure metal's line can differ a little from the one that sets its scale.", "binding_energy_eV": {"Ni 2p3/2": {"r²SCAN": 852.87, "RPBE": 852.87, "PBEsol": 852.87}, "Al 2p3/2": {"r²SCAN": 72.42, "RPBE": 72.48, "PBEsol": 72.46}}, "clean_face's_work_function_eV": {"r²SCAN": 4.83, "RPBE": 4.62, "PBEsol": 4.81}, "work_function_with_the_species_in_r²SCAN_eV": 4.84}, "lines": [{"line": "B 1s", "atom": "B1", "which_is": "B in BH3, bonded to 3 H, and to 2 Ni and Al of the surface", "atoms_like_it_with_itself": 1, "bond_lengths_ang": {"H": [1.2, 1.26, 1.31], "surface Ni": [2.13, 2.18], "surface Al": [2.21]}, "height_over_the_clean_face's_outermost_heavy_atom_ang": 1.5, "binding_energy_eV": {"r²SCAN": 188.02, "RPBE": 188.44, "PBEsol": 188.37}, "shifts": [{"from": "free BH3's B bonded to 3 H", "eV": {"r²SCAN": -4.99, "RPBE": -5.16, "PBEsol": -5.01}, "initial-state_part_in_r²SCAN_eV": -0.06, "final-state_part_in_r²SCAN_eV": -4.93}], "in_r²SCAN": {"bader_charge_without_and_with_the_hole_e": [1.0, -0.58], "species'_gain_of_bader_electrons_with_the_hole": 0.89, "correction_for_the_hole's_images_already_included_eV": -0.01}}, {"line": "Ni 2p3/2", "atom": "Ni2", "which_is": "surface Ni bonded to H, 6 Al and 4 Ni, and to B of the species", "atoms_like_it_with_itself": 1, "bond_lengths_ang": {"H": [1.64], "Al": [2.46, 2.47, 2.47, 2.48, 2.56, 2.58], "Ni": [2.74, 2.81, 2.88, 2.93], "species B": [2.13]}, "height_over_the_clean_face's_outermost_heavy_atom_ang": -0.1, "binding_energy_eV": {"r²SCAN": 852.9, "RPBE": 852.89, "PBEsol": 852.89}, "shifts": [{"from": "the substrate's own line", "eV": {"r²SCAN": 0.03, "RPBE": 0.02, "PBEsol": 0.02}, "initial-state_part_in_r²SCAN_eV": 0.14, "final-state_part_in_r²SCAN_eV": -0.11}], "in_r²SCAN": {"bader_charge_without_and_with_the_hole_e": [-1.26, -0.52], "correction_for_the_hole's_images_already_included_eV": 0.0}}, {"line": "Al 2p3/2", "atom": "Al3", "which_is": "surface Al bonded to 6 Ni and 4 Al, and to B of the species", "atoms_like_it_with_itself": 1, "bond_lengths_ang": {"Ni": [2.43, 2.47, 2.5, 2.57, 2.58, 2.58], "Al": [2.82, 2.92, 2.93, 3.0], "species B": [2.21]}, "height_over_the_clean_face's_outermost_heavy_atom_ang": 0.1, "binding_energy_eV": {"r²SCAN": 72.62, "RPBE": 72.67, "PBEsol": 72.65}, "shifts": [{"from": "the substrate's own line", "eV": {"r²SCAN": 0.2, "RPBE": 0.19, "PBEsol": 0.2}, "initial-state_part_in_r²SCAN_eV": 0.26, "final-state_part_in_r²SCAN_eV": -0.06}], "in_r²SCAN": {"bader_charge_without_and_with_the_hole_e": [1.81, 0.31], "correction_for_the_hole's_images_already_included_eV": 0.0}}, {"line": "Ni 2p3/2", "atom": "Ni4", "which_is": "surface Ni bonded to 6 Al and 4 Ni, and to B of the species", "atoms_like_it_with_itself": 1, "bond_lengths_ang": {"Al": [2.37, 2.44, 2.45, 2.5, 2.5, 2.54], "Ni": [2.74, 2.78, 2.85, 2.95], "species B": [2.18]}, "height_over_the_clean_face's_outermost_heavy_atom_ang": -0.2, "binding_energy_eV": {"r²SCAN": 852.79, "RPBE": 852.77, "PBEsol": 852.76}, "shifts": [{"from": "the substrate's own line", "eV": {"r²SCAN": -0.08, "RPBE": -0.1, "PBEsol": -0.11}, "initial-state_part_in_r²SCAN_eV": -0.09, "final-state_part_in_r²SCAN_eV": 0.01}], "in_r²SCAN": {"bader_charge_without_and_with_the_hole_e": [-1.5, -0.75], "correction_for_the_hole's_images_already_included_eV": 0.0}}], "agreement_of_the_functionals": {"shifts_whose_sign_they_agree_on": 2, "shifts_whose_sign_they_disagree_on": 0, "other_shifts_within_0.1_eV_of_zero_in_one_or_more": 2, "their_mean_span": "0.05 eV, or 4% of the shifts' mean size"}, "clean_face's_top_atoms'_binding_energies_in_r²SCAN_eV": ["Al bonded to 6 Ni and 4 Al, 0.0 Å deep: 72.25", "Ni bonded to 6 Al and 4 Ni, 0.2 Å deep: 852.50", "Al bonded to 8 Ni and 6 Al, 2.1 Å deep: 72.27", "Ni bonded to 8 Al and 6 Ni, 2.1 Å deep: 852.83"], "structure": {"about": "In Å, with z along the outward normal. The atoms with lines are numbered, and the rest of the species and the slab's nearest atoms follow.", "cell_ang": [[11.43, 0.0, 0.0], [-5.715, 8.082, 0.0], [0.0, 0.0, 19.0]], "atoms": ["B1 0.00 0.00 0.00", "Ni2 -1.38 0.46 -1.56", "Al3 0.05 -1.69 -1.43", "Ni4 1.36 0.43 -1.64", "H -0.06 -1.20 0.38", "H -1.25 0.40 0.08", "H 0.59 0.57 0.87", "Al 0.00 0.40 -3.59", "Ni 1.46 -3.65 -1.70", "Al 2.86 0.40 -3.57", "Al 0.03 2.49 -1.51", "Al -2.83 0.40 -3.56", "Ni -1.43 -3.64 -1.70", "Al -2.87 2.44 -1.50", "Al 2.87 2.42 -1.50", "Al 2.87 -1.61 -1.50", "Al -2.87 -1.62 -1.53", "Ni -1.40 -1.62 -3.55", "Ni 1.43 -1.63 -3.61", "Ni 1.44 2.41 -3.61", "Ni -1.42 2.41 -3.58", "Al 0.01 -3.65 -3.59", "Ni -4.30 0.40 -1.69", "Ni 4.31 0.40 -1.68"]}, "run_times": ["the ground state of a slab in VASP, in PBEsol and then RPBE and then r²SCAN (68 atoms): 1,319 s on 16 vCPUs (AMD EPYC).", "a core hole of a slab in VASP, in PBEsol and then RPBE and then r²SCAN, 4 runs (68 atoms): 597 to 1,126 s each on 16 vCPUs (AMD EPYC, Intel Xeon)."]}